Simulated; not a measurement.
{"material": "amorphous SiO₂/largely crystalline HfO₂ with an oxide layer of 75% V and 25% Ti", "family": "dipole layers between amorphous silica and largely crystalline hafnia", "design": {"dopant": "V", "codopant": "Ti", "share": 25}, "added_cations_1e14_per_cm2": {"Ti": 1.81, "V": 5.44}, "method": "Learned potentials made this structure. NEP89 quenched the two films, and PET-MAD relaxed them, and then, with every mass set to 25 u, melted the middle of the stack at 5000 K, held it at 3200 K for 4.5 ps, cooled it to 1400 K in 9 ps and then to 100 K, and relaxed it. r²SCAN at 500 eV (PAW, Γ point, dipole correction) then relaxed it for up to 12 steps, towards 0.12 eV/Å. Atoms tagged 0 stayed where the potentials put them, and those tagged 2 moved as one body. The undoped stacks' and crystalline oxides' values were calculated beforehand in the DFT code, with the same PAW files. A threshold shift is the vacuum step of a blank, which is the same stack with a layer of HfO₂, less this stack's.", "check_against_measurements": "This method missed its check: for six elements, differences between mean shifts were 0.32 V off, where 0.25 was allowed and predicting no change gives 0.44. That supports a large change's direction, and not its size. The other quantities are unchecked. Measured with Ti alone, in other stacks: about +0.25 V for 1 nm of its oxide (Maeng et al., Applied Physics Letters 96, 082905, 2010). No measured shift was compared for V.", "limits": "There is no silicon channel, gate metal or fixed charge, and the layer was put at the interface by hand. The potentials have no explicit long-range electrostatics. PET-MAD's energies favour large dipoles more than r²SCAN's do, so it probably exaggerates differences between layers. The slab's free faces can set its gap. The melt's height is fixed by an assumed volume for each oxide, which the added thickness mostly repeats.", "note": "This is one small glass. Its step scatters from glass to glass by 0.6 to 1.2 V, depending on the layer, so only the mean of many is a prediction. A state's shares are as the DFT code divides it among the atoms, and another division would give other shares.", "zero_of_the_shifts": "The blank only adds HfO₂ to HfO₂, which should shift nothing, yet its vacuum step lies 0.26 ± 0.05 V from that of the stack with no layer, for an unknown cause. So the zero of these shifts is unsure by about that much, and those from the blank were mostly more negative than the measured ones. This layer's mean shift is negative from the blank and positive from the stack with no layer, so the calculation doesn't show which way it moves a threshold.", "threshold_shift_of_all_cells_V": {"mean": -0.222, "standard_error": 0.061, "cells": 125, "mean_from_the_stack_with_no_layer": 0.061}, "r2SCAN": {"vacuum_step_hafnia_less_silica_eV": -1.372, "slab_gap_eV": 1.995, "highest_filled_state_shares": {"O": 0.94, "Si": 0.04, "Hf": 0.0, "V": 0.0, "Ti": 0.02}, "lowest_empty_state_shares": {"O": 0.26, "Si": 0.0, "Hf": 0.03, "V": 0.7, "Ti": 0.0}, "threshold_shift_V": 0.918, "largest_force_left_eV_per_angstrom": 0.098, "dopants": {"Ti": {"effective_coordination_number": 3.39, "oxygen_bond_angstrom": 1.815, "share_of_its_oxygens_on_Si": 0.62, "share_of_its_oxygens_on_Hf": 0.38}, "V": {"effective_coordination_number": 3.93, "oxygen_bond_angstrom": 1.721, "share_of_its_oxygens_on_Si": 0.18, "share_of_its_oxygens_on_Hf": 0.59}}, "Si_O_Si_bridges": 44, "oxygens_on_one_Si": 9, "O_O_bonds": 0}, "structure_from_the_learned_potentials": {"cell_angstrom": [10.5, 10.5, 30.0], "elements": "O O Si Si Si O O O Si O O Si O O Si O Si O Si Si O O O O O Si O Si O O O O Si O Si Si O O Si O O O O Si O O O O O O Si O O Si O O O O O O Si O Si O Si Si O O O Si Si O O O O O O O Hf O O Hf O Hf O Hf Hf O Hf O Hf Hf O O Hf O O O Hf O O O O O O Hf O O Hf O O Hf O O Hf O Hf O Hf O Hf Hf Hf O Hf O Hf O O O Hf O O O O O O O O O Hf O O Hf O O O O O O V O O O Ti O O V O O O O V V V V O O O Ti O", "tags": "111000111001100110111010000111100000001000100111101011110011111010111000221111211121221112211211222122211221112111112111122122111212121122111112111111111111111111111111111", "positions_angstrom": [[3.56, 0.386, 10.298], [9.682, 0.359, 10.88], [0.693, 6.135, 11.134], [5.177, 0.056, 6.95], [10.236, 8.836, 7.336], [8.065, 0.122, 8.649], [2.499, 3.088, 12.796], [1.363, 10.338, 12.48], [6.336, 1.752, 12.307], [1.141, 4.42, 7.73], [4.697, 5.555, 5.769], [1.236, 3.061, 11.768], [7.127, 0.756, 13.362], [2.021, 5.082, 5.365], [1.091, 3.98, 6.163], [1.756, 6.811, 12.142], [2.967, 7.148, 13.107], [6.965, 6.523, 6.913], [8.994, 9.857, 9.798], [4.633, 4.131, 9.356], [1.11, 6.285, 9.561], [5.476, 10.496, 8.513], [7.992, 6.831, 9.25], [4.266, 1.364, 6.551], [8.49, 2.088, 6.92], [3.159, 6.142, 5.895], [2.283, 10.496, 5.579], [5.112, 10.445, 10.076], [0.663, 4.539, 11.494], [1.743, 2.362, 10.379], [5.272, 8.933, 10.628], [9.384, 10.019, 6.54], [2.674, 8.983, 6.093], [4.204, 9.258, 6.671], [2.622, 1.268, 6.563], [8.585, 3.684, 6.576], [8.774, 4.814, 7.757], [2.877, 6.382, 7.482], [2.858, 1.611, 9.491], [6.706, 0.15, 6.344], [2.934, 7.616, 5.211], [1.292, 8.655, 6.925], [9.601, 10.406, 13.597], [8.154, 0.487, 7.071], [1.854, 2.555, 5.985], [8.203, 8.782, 10.704], [3.215, 4.882, 9.507], [7.889, 8.974, 14.758], [5.441, 4.402, 10.721], [9.471, 7.399, 7.143], [3.548, 2.331, 13.755], [7.084, 4.106, 5.986], [6.839, 7.052, 11.813], [10.379, 0.532, 12.327], [6.077, 0.923, 10.951], [4.325, 7.039, 12.221], [10.009, 3.853, 5.73], [5.543, 4.683, 8.133], [2.882, 8.627, 13.767], [9.856, 7.004, 11.335], [8.288, 7.072, 10.829], [3.722, 3.271, 15.103], [2.126, 10.056, 13.891], [2.164, 1.002, 8.123], [5.547, 8.031, 11.919], [2.068, 5.464, 8.546], [0.095, 2.145, 12.456], [4.132, 2.592, 9.144], [3.142, 0.804, 14.142], [8.352, 6.4, 7.775], [6.032, 5.204, 6.659], [10.206, 9.215, 8.916], [9.37, 3.296, 23.144], [1.864, 10.157, 22.525], [6.712, 2.094, 22.879], [7.772, 0.914, 20.936], [9.803, 9.237, 16.683], [2.228, 6.846, 18.997], [3.306, 8.557, 22.974], [9.898, 3.402, 19.362], [7.692, 4.423, 21.201], [6.398, 6.732, 17.371], [9.948, 8.641, 24.789], [5.95, 3.674, 22.03], [1.895, 1.562, 24.45], [3.076, 1.521, 22.787], [0.62, 0.142, 17.491], [5.014, 5.765, 21.872], [2.688, 2.97, 16.925], [4.124, 3.339, 22.94], [8.681, 1.378, 22.939], [0.723, 10.498, 20.76], [4.558, 2.438, 17.886], [6.805, 4.713, 23.684], [6.109, 0.004, 21.758], [6.573, 0.726, 18.471], [9.761, 6.991, 22.903], [7.207, 7.704, 24.715], [5.932, 6.577, 23.764], [2.154, 1.157, 16.835], [9.875, 10.132, 22.649], [1.499, 3.513, 22.651], [1.976, 8.609, 24.604], [5.243, 1.723, 20.723], [1.746, 9.65, 18.903], [0.621, 6.883, 24.364], [1.718, 6.773, 22.665], [9.419, 1.784, 17.152], [5.994, 7.379, 20.778], [2.418, 5.043, 20.893], [1.887, 4.988, 24.673], [8.83, 8.366, 19.393], [9.922, 6.666, 19.182], [2.2, 3.635, 18.817], [8.866, 1.624, 19.414], [10.485, 8.549, 20.682], [8.714, 5.201, 22.905], [7.364, 6.587, 19.278], [1.063, 3.186, 20.533], [8.894, 4.625, 17.451], [0.974, 6.784, 20.668], [3.018, 5.134, 22.965], [0.506, 3.345, 24.344], [4.853, 6.876, 18.939], [8.377, 8.5, 23.31], [9.89, 1.38, 24.632], [3.419, 8.578, 19.178], [10.237, 5.124, 21.152], [2.822, 8.203, 21.055], [7.374, 10.294, 23.308], [3.453, 5.221, 19.123], [9.911, 5.171, 24.685], [10.101, 1.697, 21.276], [5.391, 8.349, 22.527], [7.41, 6.814, 22.296], [7.596, 8.789, 20.909], [3.936, 6.724, 24.025], [4.302, 10.481, 23.212], [0.598, 1.384, 19.141], [5.128, 9.224, 20.221], [8.789, 4.999, 19.586], [2.282, 1.562, 20.972], [7.285, 3.032, 18.988], [0.682, 10.23, 24.238], [5.009, 6.975, 16.006], [6.014, 0.089, 15.797], [4.428, 9.586, 17.66], [8.189, 5.293, 11.162], [5.626, 9.006, 13.25], [4.962, 2.22, 13.003], [7.34, 4.901, 15.34], [3.15, 6.009, 14.275], [8.614, 3.688, 15.073], [5.079, 4.096, 19.878], [4.341, 5.376, 15.445], [6.18, 4.704, 16.614], [3.501, 5.01, 17.043], [6.646, 9.913, 14.297], [7.8, 6.444, 15.818], [7.282, 3.024, 12.18], [7.109, 8.647, 17.734], [1.112, 9.969, 15.177], [5.61, 2.551, 19.188], [6.027, 10.033, 17.464], [9.614, 3.396, 16.541], [9.897, 9.159, 14.917], [9.44, 10.203, 19.024], [0.766, 3.62, 16.299], [6.268, 5.03, 14.002], [6.758, 4.76, 11.923], [10.292, 7.723, 14.404]]}, "structure_after_r2SCAN": {"cell_angstrom": [10.5, 10.5, 30.0], "elements": "O O Si Si Si O O O Si O O Si O O Si O Si O Si Si O O O O O Si O Si O O O O Si O Si Si O O Si O O O O Si O O O O O O Si O O Si O O O O O O Si O Si O Si Si O O O Si Si O O O O O O O Hf O O Hf O Hf O Hf Hf O Hf O Hf Hf O O Hf O O O Hf O O O O O O Hf O O Hf O O Hf O O Hf O Hf O Hf O Hf Hf Hf O Hf O Hf O O O Hf O O O O O O O O O Hf O O Hf O O O O O O V O O O Ti O O V O O O O V V V V O O O Ti O", "tags": "111000111001100110111010000111100000001000100111101011110011111010111000221111211121221112211211222122211221112111112111122122111212121122111112111111111111111111111111111", "positions_angstrom": [[3.561, 0.411, 10.308], [9.67, 0.427, 10.827], [0.686, 6.166, 11.085], [5.177, 0.056, 6.95], [10.236, 8.836, 7.336], [8.065, 0.122, 8.649], [2.573, 3.123, 12.655], [1.365, 10.352, 12.364], [6.39, 1.759, 12.234], [1.141, 4.42, 7.73], [4.697, 5.555, 5.769], [1.255, 3.1, 11.701], [7.18, 0.776, 13.307], [2.021, 5.082, 5.365], [1.091, 3.98, 6.163], [1.777, 6.881, 12.025], [2.973, 7.161, 13.016], [6.965, 6.523, 6.913], [9.0, 9.878, 9.783], [4.622, 4.132, 9.339], [1.084, 6.302, 9.516], [5.476, 10.496, 8.513], [7.984, 6.886, 9.229], [4.266, 1.364, 6.551], [8.49, 2.088, 6.92], [3.159, 6.142, 5.895], [2.283, 10.496, 5.579], [5.101, 10.438, 10.06], [0.681, 4.581, 11.471], [1.713, 2.38, 10.314], [5.253, 8.912, 10.576], [9.384, 10.019, 6.54], [2.674, 8.983, 6.093], [4.204, 9.258, 6.671], [2.622, 1.268, 6.563], [8.585, 3.684, 6.576], [8.774, 4.814, 7.757], [2.877, 6.382, 7.482], [2.857, 1.619, 9.474], [6.706, 0.15, 6.344], [2.934, 7.616, 5.211], [1.292, 8.655, 6.925], [9.622, 10.435, 13.515], [8.154, 0.487, 7.071], [1.854, 2.555, 5.985], [8.223, 8.811, 10.712], [3.207, 4.888, 9.518], [7.938, 8.936, 14.633], [5.437, 4.381, 10.704], [9.471, 7.399, 7.143], [3.588, 2.344, 13.624], [7.084, 4.106, 5.986], [6.859, 7.053, 11.769], [10.397, 0.578, 12.253], [6.095, 0.898, 10.916], [4.356, 7.015, 12.181], [10.009, 3.853, 5.73], [5.543, 4.683, 8.133], [2.924, 8.652, 13.647], [9.849, 7.016, 11.332], [8.296, 7.102, 10.801], [3.707, 3.262, 14.984], [2.15, 10.07, 13.759], [2.164, 1.002, 8.123], [5.561, 8.015, 11.858], [2.068, 5.464, 8.546], [0.144, 2.18, 12.433], [4.124, 2.597, 9.119], [3.158, 0.825, 13.997], [8.352, 6.4, 7.775], [6.032, 5.204, 6.659], [10.206, 9.215, 8.916], [9.286, 3.202, 22.975], [1.78, 10.062, 22.356], [6.634, 1.998, 22.707], [7.691, 0.814, 20.763], [9.826, 9.139, 16.529], [2.153, 6.746, 18.83], [3.223, 8.462, 22.805], [9.821, 3.308, 19.174], [7.602, 4.33, 21.032], [6.32, 6.675, 17.244], [9.865, 8.546, 24.62], [5.87, 3.577, 21.877], [1.811, 1.467, 24.281], [2.992, 1.426, 22.618], [0.596, 0.071, 17.341], [4.931, 5.677, 21.711], [2.603, 2.934, 16.752], [4.04, 3.244, 22.771], [8.598, 1.283, 22.77], [0.649, 10.412, 20.598], [4.478, 2.393, 17.725], [6.722, 4.618, 23.516], [6.03, -0.096, 21.581], [6.463, 0.66, 18.334], [9.677, 6.896, 22.734], [7.124, 7.609, 24.546], [5.848, 6.482, 23.595], [2.116, 1.117, 16.716], [9.791, 10.037, 22.48], [1.416, 3.418, 22.482], [1.892, 8.514, 24.435], [5.151, 1.616, 20.553], [1.687, 9.569, 18.757], [0.537, 6.788, 24.195], [1.634, 6.678, 22.496], [9.368, 1.71, 16.963], [5.912, 7.276, 20.627], [2.327, 4.955, 20.729], [1.803, 4.893, 24.504], [8.768, 8.276, 19.244], [9.846, 6.557, 19.023], [2.116, 3.554, 18.65], [8.782, 1.528, 19.243], [10.418, 8.453, 20.509], [8.631, 5.106, 22.736], [7.297, 6.503, 19.118], [0.976, 3.098, 20.357], [8.798, 4.525, 17.27], [0.893, 6.681, 20.488], [2.934, 5.039, 22.796], [0.423, 3.25, 24.176], [4.777, 6.77, 18.803], [8.293, 8.405, 23.141], [9.807, 1.285, 24.463], [3.347, 8.468, 19.011], [10.146, 5.021, 20.99], [2.749, 8.107, 20.882], [7.29, 10.199, 23.139], [3.383, 5.122, 18.982], [9.827, 5.076, 24.516], [10.016, 1.609, 21.102], [5.308, 8.254, 22.358], [7.325, 6.722, 22.133], [7.521, 8.698, 20.746], [3.853, 6.629, 23.856], [4.219, 10.386, 23.043], [0.516, 1.295, 18.984], [5.058, 9.121, 20.044], [8.701, 4.89, 19.419], [2.196, 1.476, 20.805], [7.207, 2.951, 18.819], [0.599, 10.135, 24.069], [4.919, 6.953, 15.906], [5.988, 0.02, 15.67], [4.338, 9.496, 17.49], [8.211, 5.3, 11.084], [5.658, 9.021, 13.16], [5.036, 2.26, 12.945], [7.294, 4.853, 15.245], [3.076, 6.009, 14.172], [8.556, 3.648, 14.888], [5.0, 3.994, 19.745], [4.263, 5.357, 15.337], [6.091, 4.664, 16.496], [3.42, 4.972, 16.916], [6.705, 9.899, 14.19], [7.739, 6.407, 15.719], [7.36, 3.007, 12.06], [7.04, 8.592, 17.584], [1.132, 9.955, 15.038], [5.531, 2.456, 19.027], [5.939, 9.954, 17.328], [9.552, 3.319, 16.352], [9.935, 9.126, 14.769], [9.352, 10.113, 18.848], [0.7, 3.58, 16.106], [6.251, 5.016, 13.895], [6.8, 4.737, 11.848], [10.349, 7.711, 14.21]]}, "run_times": ["melt and quench of 2 cells with the learned potential PET-MAD, 64 runs (171 atoms): 2,806 to 5,474 s each on 4 vCPUs (AMD EPYC, Intel Xeon).", "r²SCAN relaxation, 127 runs (171 atoms): 115 to 875 s each on 16 vCPUs (AMD EPYC, Intel Xeon).", "HSE06 single point, 4 runs (171 atoms): 516 to 1,240 s each on 16 vCPUs (AMD EPYC, Intel Xeon)."]}